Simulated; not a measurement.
{"formula": "CaAgAuSi2", "space_group": "I-4m2", "property": "Mössbauer parameters", "of": {"nucleus": "197Au"}, "method": {"name": "r²SCAN", "program": "dft", "known_error": "Those of linear gold(I) were 11 to 38% too small, and those of square-planar gold(III) up to 1.9 mm/s off, most of all where the measured one is near zero."}, "notes": ["Spin–orbit coupling is left out, which can move the gradients at and beside Au. In our tests it moved some heavy elements' by next to nothing, and Bi's in Bi₂Se₃ by over half.", "The line was fitted to shifts from −1.47 to +2.45 mm/s, so one outside that range may be further off."], "values": {"sites": {"Au": {"isomer_shift_mm_per_s": null, "quadrupole_splitting_mm_per_s": -0.54, "Vzz_1e21_V_per_m2": -5.11, "asymmetry": 0, "Vzz_axis": "along c"}}}, "structure": {"cell": {"a": 4.284, "c": 10.289}, "sites": [["Ca", "2a", 0, 0, 0], ["Ag", "2c", 0, 0.5, 0.25], ["Au", "2d", 0, 0.5, 0.75], ["Si", "4e", 0, 0, 0.3884]], "relaxed_in": "r²SCAN", "starting_structure": "a calculated one from the Open Quantum Materials Database"}, "ground_state": {"method": "r²SCAN", "program": "dft", "energy_above_hull_meV_per_atom": 30, "magnetic_order": "none"}, "notes_on_the_results": {"notes": ["The parameters are for atoms at rest. Velocities are for the γ ray of 77.3 keV. The splitting has the sign of eQVzz, for the ground level's tabulated quadrupole moment Q of +547 mb (Stone, IAEA, INDC(NDS)-0833, 2021).", "At Au the isomer shift comes out as +2.57 mm/s.", "By Löwdin's projections in the DFT code, Au's d orbitals hold 9.60 electrons, and dxy + dx²−y² − (dxz + dyz)/2 − dz² is +0.02, with z along the axis of Vzz. These counts move charge from anions to cations, so they compare only between sites with like neighbours, and to about 0.03 electron. A positive imbalance makes Vzz more positive, but uneven p orbitals, which aren't counted, often outweigh it.", "The isomer shift is against a source in Pt, from the density at the nucleus by a straight line that is fitted to the measured shifts of 12 sites. It misses those by nearly a fifth of their range, so the shift isn't given as a value."]}, "run_times": {"this_property": ["r²SCAN single point with electric field gradients (5 atoms, 4,608 k-points): 85 s on 4 vCPUs (Intel Xeon).", "r²SCAN single point with electric field gradients on a coarser k-mesh as a check (5 atoms, 2,025 k-points): 48 s on 4 vCPUs (Intel Xeon).", "r²SCAN single point (5 atoms, 972 k-points): 16 s on 4 vCPUs (AMD EPYC).", "Together these used 9.9 vCPU-minutes."]}}